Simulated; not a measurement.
{"formula": "C11H9ClCuN9", "space_group": "P2_1/m", "property": "electric field gradients and quadrupole couplings", "method": {"name": "r²SCAN+rVV10", "program": "dft", "known_error": "In our tests on 74 crystals, none a known magnet or with a U, 83 quadrupole couplings lay typically 10% from the measured ones, but small ones can be far off, and in four salts with nearly degenerate d orbitals Fe's Mössbauer splittings were mostly 1.6 to 3 times too large."}, "notes": ["The gradients are for atoms at rest. Vzz is the tensor's principal value of largest size. A coupling is the size of eQVzz/h, for the isotope's tabulated quadrupole moment Q (Stone, IAEA, INDC(NDS)-0833, 2021). A site's number counts its element's sites in the structure's order.", "The gradients are those of the magnetic state, whose order, uneven filling of the orbitals or slight distortion can give a site a gradient or an asymmetry that the structure's symmetry forbids. Where it makes a site's atoms differ, the largest is given. An NQR line leaves out the hyperfine field of that order, which would split it.", "Our tests had no ²H, and no ¹⁴N in a molecule. Where water or a CH₃, NH₃ or NH₄ group turns, a measured coupling is an average, and can be far smaller.", "The remaining notes are on the crystal's structure and ground state.", "Without a U, the gap in r²SCAN+rVV10 of a compound with moments on an open d shell can be several times too narrow.", "r²SCAN+rVV10 can choose the wrong magnetic order, or give one to a crystal that really has none."], "caution": "Some of these results are doubtful; see the notes after them.", "structure": {"cell": {"a": 3.765, "b": 14.744, "c": 11.267, "beta": 93.69}, "sites": [["Cu", "2e", 0.0964, 0.25, 0.2091], ["C", "2e", 0.5398, 0.25, 0.5713], ["C", "4f", -0.0388, 0.0331, 0.8056], ["C", "4f", 0.1117, 0.606, 0.1092], ["C", "4f", 0.112, 0.5938, 0.6608], ["C", "4f", 0.2148, 0.6711, 0.589], ["C", "4f", 0.3785, 0.6679, 0.4819], ["N", "2e", 0.8605, 0.25, 0.3605], ["N", "4f", 0.0974, 0.1146, 0.2497], ["N", "4f", 0.1735, 0.049, 0.1748], ["N", "4f", 0.1419, 0.0555, 0.7102], ["N", "4f", 0.2173, 0.5108, 0.636], ["H", "2e", 0.4057, 0.25, 0.6535], ["H", "4f", 0.2754, 0.581, 0.0402], ["H", "4f", 0.1345, 0.1335, 0.9332], ["H", "4f", 0.2491, 0.6621, 0.156], ["H", "4f", 0.4455, 0.6033, 0.4436], ["Cl", "2e", 0.5349, 0.25, 0.0802]], "relaxed_in": "r²SCAN+rVV10", "starting_structure": "a measured one from the Crystallography Open Database"}, "values": {"sites": {"Cu": {"Vzz_1e21_V_per_m2": 8.73, "asymmetry": 0.39, "Vzz_axis": "along b", "isotope": "63Cu", "quadrupole_coupling_size_MHz": 46.4, "highest_NQR_line_MHz": 23.8}, "C1": {"Vzz_1e21_V_per_m2": 3.76, "asymmetry": 0.06}, "C2": {"Vzz_1e21_V_per_m2": 3.49, "asymmetry": 0.67}, "C3": {"Vzz_1e21_V_per_m2": 1.15, "asymmetry": 0.5}, "C4": {"Vzz_1e21_V_per_m2": 2.21, "asymmetry": 0.73}, "C5": {"Vzz_1e21_V_per_m2": 2.09, "asymmetry": 0.94}, "C6": {"Vzz_1e21_V_per_m2": 3.63, "asymmetry": 0.28}, "N1": {"Vzz_1e21_V_per_m2": -6.47, "asymmetry": 0.04, "isotope": "14N", "quadrupole_coupling_size_MHz": 3.2, "highest_NQR_line_MHz": 2.43}, "N2": {"Vzz_1e21_V_per_m2": -7.56, "asymmetry": 0.21, "isotope": "14N", "quadrupole_coupling_size_MHz": 3.74, "highest_NQR_line_MHz": 3.0}, "N3": {"Vzz_1e21_V_per_m2": -10.5, "asymmetry": 0.11, "isotope": "14N", "quadrupole_coupling_size_MHz": 5.2, "highest_NQR_line_MHz": 4.04}, "N4": {"Vzz_1e21_V_per_m2": -10.2, "asymmetry": 0.1, "isotope": "14N", "quadrupole_coupling_size_MHz": 5.06, "highest_NQR_line_MHz": 3.93}, "N5": {"Vzz_1e21_V_per_m2": -10.8, "asymmetry": 0.13, "isotope": "14N", "quadrupole_coupling_size_MHz": 5.36, "highest_NQR_line_MHz": 4.19}, "H1": {"Vzz_1e21_V_per_m2": 2.84, "asymmetry": 0.02, "isotope": "2H", "quadrupole_coupling_size_MHz": 0.196, "highest_NQR_line_MHz": 0.148}, "H2": {"Vzz_1e21_V_per_m2": 2.81, "asymmetry": 0.02, "isotope": "2H", "quadrupole_coupling_size_MHz": 0.194, "highest_NQR_line_MHz": 0.147}, "H3": {"Vzz_1e21_V_per_m2": 2.71, "asymmetry": 0.04, "isotope": "2H", "quadrupole_coupling_size_MHz": 0.187, "highest_NQR_line_MHz": 0.142}, "H4": {"Vzz_1e21_V_per_m2": 2.83, "asymmetry": 0.03, "isotope": "2H", "quadrupole_coupling_size_MHz": 0.195, "highest_NQR_line_MHz": 0.148}, "H5": {"Vzz_1e21_V_per_m2": 2.76, "asymmetry": 0.03, "isotope": "2H", "quadrupole_coupling_size_MHz": 0.191, "highest_NQR_line_MHz": 0.145}, "Cl": {"Vzz_1e21_V_per_m2": -9.53, "asymmetry": 0.81, "isotope": "35Cl", "quadrupole_coupling_size_MHz": 18.8, "highest_NQR_line_MHz": 10.4}}}, "ground_state": {"method": "r²SCAN+rVV10", "program": "dft", "energy_above_hull_meV_per_atom": 352, "magnetic_order": "antiferromagnetic"}, "notes_on_the_results": {"notes": ["By Löwdin's projections, Cu's d orbitals hold 9.45 electrons, and dxy + dx²−y² − (dxz + dyz)/2 − dz² is +0.28, with z along the axis of Vzz. These counts move charge from anions to cations, so they compare only between sites with like neighbours, and to about 0.03 electron. A positive imbalance makes Vzz more positive, but uneven p orbitals, which aren't counted, often outweigh it.", "Where the asymmetry is near 1, Vzz's sign and axis say little.", "The remaining notes are on the crystal's structure and ground state.", "The crystal's relaxation moved far from the starting structure.", "Its volume ends 8% smaller than in the measured structure from which it began. The calculation leaves out thermal and zero-point expansion."]}, "run_times": {"this_property": ["r²SCAN+rVV10 single point with electric field gradients (124 atoms, 80 k-points, spin-polarised): 9.4 min on 16 vCPUs (AMD EPYC).", "r²SCAN+rVV10 single point (124 atoms, 80 k-points, spin-polarised): 11 min on 16 vCPUs (AMD EPYC).", "Together these used 5.5 vCPU-hours."]}}